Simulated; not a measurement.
{"formula": "RbMnI2Cl", "space_group": "P4/mmm", "property": "band gap", "method": {"name": "HSE06, without phonons or spin–orbit coupling, but for the values that name the coupling", "program": "dft", "known_error": "We have no test on such magnets, and in our tests on 44 magnetic insulators of 3d metals HSE06 missed the measured gap by 0.7 eV on average."}, "notes": ["Whether the gap is direct is judged in the zone of the magnetic cell, which is twice as large as the crystal's primitive cell and folds its bands.", "Excitations within a partly filled d shell can absorb light far below this gap.", "That is with the moments along c, and is only an estimate, since a magnet's band edges may be other states in the two methods.", "The remaining notes are on the crystal's structure and ground state.", "r²SCAN+U+rVV10 can choose the wrong magnetic order, or give one to a crystal that really has none."], "values": {"band_gap_eV": 3.31, "gap_type": "direct", "least_direct_gap_eV": 3.31, "band_gap_with_spin_orbit_eV": 3.18, "sizes_of_the_largest_moments_within_atomic_spheres_μB": {"Mn": 4.41}}, "structure": {"cell": {"a": 5.866, "c": 4.931}, "sites": [["Rb", "1a", 0, 0, 0], ["Mn", "1d", 0.5, 0.5, 0.5], ["I", "2e", 0, 0.5, 0.5], ["Cl", "1c", 0.5, 0.5, 0]], "relaxed_in": "r²SCAN+U+rVV10 (U = 1.7 eV on Mn)", "starting_structure": "a calculated one from the Alexandria database"}, "ground_state": {"method": "r²SCAN+U+rVV10", "program": "dft", "energy_above_hull_meV_per_atom": 39, "band_gap_eV": 2.8, "band_gap_with_spin_orbit_eV": 2.67, "magnetic_order": "antiferromagnetic"}, "notes_on_the_results": {"notes": ["The gap with spin–orbit coupling is HSE06's, less the 0.13 eV that the coupling takes from the gap in r²SCAN+U+rVV10 on this structure."]}, "run_times": {"this_property": ["HSE06 single point with band energies (10 atoms, 3×3×3 k-mesh, bands at 4 k-points, spin-polarised): 37 s on 16 vCPUs (Intel Xeon)."]}}